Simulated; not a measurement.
{"property": "core-level binding energies and their shifts (XPS)", "surface": "bare Mo(110)", "species": "EtSH (ethanethiol), adsorbed whole. Its S is bonded to 2 Mo of the surface.", "structure_from": "r²SCAN+rVV10 in our DFT code relaxed it, after a search with a learned potential. It's the lowest structure found in which the adsorbate stays whole, but the search also met a lower product of a reaction. In that functional it lies at -1.92 eV from the clean slab and the free adsorbate.", "series": ["Core levels after adsorption of H2S and the thiols, RSH, on bare Mo(110), changing the group R", "Core levels after adsorption of ethyl compounds, EtX, on bare Mo(110), changing the head group X", "Core levels after adsorption of EtSH on the close-packed faces of bare metals, changing the metal", "Core levels after adsorption of EtSH on the metals, nitrides and oxides that meet in selective deposition, changing the surface"], "slab": "The slab was cut from the bulk crystal, with 4 atomic layers. The lowest 2 are held at the bulk's places. Here its cell has 64 Mo, 2 C, S and 6 H in all, on 1.12 nm², which makes 0.89 of the added species per nm².", "definition": "A binding energy is the energy that takes one electron out of that atom's core shell, with the other electrons relaxed and the nuclei held, as in the main line of an X-ray photoelectron spectrum (XPS). It counts from the Fermi level. For a shift from a gas, the clean face's work function is added. A shift is this line less the other, so that a positive one is a higher binding energy. Its initial-state part is the change in the depth of the shell's Kohn–Sham level without a hole, and its final-state part is the rest, which is negative where the hole is better screened. Satellites, multiplets and vibrations are left out.", "method": "Plane-wave PAW DFT in VASP 6.6.1, in r²SCAN, RPBE and PBEsol, all on that one structure, with a cutoff of 450 eV, real-space projectors, Gaussian smearing of 0.15 eV, a Γ-centred 3×3 mesh, and the Coulomb kernel cut off across the vacuum. The PAW files are Mo_sv, C, S_GW and H. Each energy is the difference of two self-consistent total energies, with and without the hole (ΔSCF). The hole is spherical and has no spin, and the rest of the core is frozen. The runs have no spin. The electron goes to the Fermi level. Our own classical correction, for a charge and its mirror image with the calculated dipole, takes out the repulsion of the hole's periodic images. Charges are Bader's, from critic2, and count the hole's own. They're only a rough guide to a shift, since a hole makes its atom's basin swell, and the border between two atoms of one element moves easily. So a species' gain of Bader electrons overstates what the hole draws from the slab, most of all where its atom is bonded to the surface. A bond here is a distance within about 0.4 Å of the sum of two covalent radii.", "scale": "The calculation gives only differences, so each functional is made to match one measured line of each element, which no shift depends on: S 2p3/2 at 170.2 eV in H2S gas (as given by Jolly, 1980); C 1s at 290.84 eV in CH4 gas (as given by Wang and Chong, 2025); Mo 3d5/2 at 227.9 eV from the Fermi level in molybdenum (as given by the X-Ray Data Booklet).", "known_errors": "Our lab check was on faces of metals, clean and with atoms or small molecules. r²SCAN missed 19 measured shifts of the substrate's own top atoms by 0.07 eV on average, or 20% of their mean size (RPBE by 0.06 eV and PBEsol by 0.06 eV), and by 0.1 at most, and had the right sign in 15 of the 15 of 0.2 eV or more. It missed 34 binding energies by 0.20 eV on average, or 0.05% (RPBE by 0.26 eV and PBEsol by 0.27 eV), and by 0.7 at most. In a change of those from one species or surface to another it missed by 0.29 eV, or 23% of the changes' mean size. That met our own marks. It had no case like this one, with such a species on this sort of substrate, so these values' errors may be larger. On the molecules by which we chose the PAW files, r²SCAN's shifts differed on average from those of all-electron PySCF, whose whole core relaxes, by 0.29 eV for S (6%; 6 molecules; 0.05 eV in the final-state part alone), 0.05 eV for C (1%; 10 molecules; 0.03 eV in the final-state part alone) and 0.17 eV for Mo (3%; 4 molecules; 0.04 eV in the final-state part alone). In tests on Al, Cu or Ru, a line moved by 0.02 eV on average and 0.07 at most with the holes twice as far apart, at the same coverage (6 holes, in PBEsol); by 0.01 eV on average and 0.02 at most with a finer k-mesh (6 holes, in PBEsol); by 0.04 eV on average and 0.14 at most with a cutoff of 600 eV and exact projectors (6 holes, in r²SCAN). At the top of a tall species the holes' distance moved one by 0.11 eV. No thicker slab of a metal was tested. No shift of a surface species from a free molecule was checked against measurements, and such a one also has the error of the face's vacuum level. The lines are for this coverage, and include the field of the species in the other cells. In three PBEsol tests outside metals, a quarter of the coverage moved a line by 0.14 to 0.37 eV, or 14 to 27% of the species' change to the vacuum level. A line also depends on its structure: bonds 0.02 Å shorter moved one molecule's Hf 4f by 0.22 eV.", "substrate": {"about": "Its own lines are of a hole in a supercell of 64 atoms of the bulk crystal, at the slab's calculated lattice. The scales' crystals have lattices of their own, so even a pure metal's line can differ a little from the one that sets its scale.", "binding_energy_eV": {"Mo 3d5/2": {"r²SCAN": 227.9, "RPBE": 227.9, "PBEsol": 227.9}}, "clean_face's_work_function_eV": {"r²SCAN": 4.63, "RPBE": 4.45, "PBEsol": 4.74}, "work_function_with_the_species_in_r²SCAN_eV": 3.75}, "lines": [{"line": "S 2p3/2", "atom": "S1", "which_is": "S in EtSH, bonded to H and C, and to 2 Mo of the surface", "atoms_like_it_with_itself": 1, "bond_lengths_ang": {"H": [1.36], "C": [1.84], "surface Mo": [2.43, 2.43]}, "height_over_the_clean_face's_outermost_heavy_atom_ang": 2.0, "binding_energy_eV": {"r²SCAN": 164.02, "RPBE": 164.0, "PBEsol": 164.0}, "shifts": [{"from": "free EtSH's S bonded to H and C", "eV": {"r²SCAN": -0.51, "RPBE": -0.71, "PBEsol": -0.48}, "initial-state_part_in_r²SCAN_eV": 2.81, "final-state_part_in_r²SCAN_eV": -3.32}], "in_r²SCAN": {"bader_charge_without_and_with_the_hole_e": [-0.24, -0.39], "species'_gain_of_bader_electrons_with_the_hole": 0.76, "correction_for_the_hole's_images_already_included_eV": 0.0}}, {"line": "C 1s", "atom": "C2", "which_is": "C in EtSH, bonded to 2 H, C and S", "atoms_like_it_with_itself": 1, "bond_lengths_ang": {"H": [1.09, 1.1], "C": [1.51], "S": [1.84]}, "height_over_the_clean_face's_outermost_heavy_atom_ang": 3.3, "binding_energy_eV": {"r²SCAN": 285.17, "RPBE": 285.14, "PBEsol": 285.14}, "shifts": [{"from": "free EtSH's C bonded to 2 H, C and S", "eV": {"r²SCAN": -1.73, "RPBE": -1.88, "PBEsol": -1.7}, "initial-state_part_in_r²SCAN_eV": 1.19, "final-state_part_in_r²SCAN_eV": -2.92}], "in_r²SCAN": {"bader_charge_without_and_with_the_hole_e": [-0.07, -1.08], "species'_gain_of_bader_electrons_with_the_hole": 0.7, "correction_for_the_hole's_images_already_included_eV": -0.04}}, {"line": "C 1s", "atom": "C3", "which_is": "C in EtSH, bonded to 3 H and C", "atoms_like_it_with_itself": 1, "bond_lengths_ang": {"H": [1.09, 1.09, 1.09], "C": [1.51]}, "height_over_the_clean_face's_outermost_heavy_atom_ang": 4.0, "doubt": "With a hole in every cell the work function is under 2 eV, so the species probably draws too many electrons. In one such test, putting the holes twice as far apart cut those by 30%, and the line by 0.11 eV. The hole draws much of an electron from the slab, although it lies over 4 Å above the surface. That state may be weak in a spectrum, whose main line would then lie higher.", "binding_energy_eV": {"r²SCAN": 285.37, "RPBE": 285.38, "PBEsol": 285.28}, "shifts": [{"from": "free EtSH's C bonded to 3 H and C", "eV": {"r²SCAN": -0.9, "RPBE": -1.02, "PBEsol": -0.9}, "initial-state_part_in_r²SCAN_eV": 1.09, "final-state_part_in_r²SCAN_eV": -1.99}], "in_r²SCAN": {"bader_charge_without_and_with_the_hole_e": [0.01, -1.1], "species'_gain_of_bader_electrons_with_the_hole": 0.49, "correction_for_the_hole's_images_already_included_eV": -0.13}}, {"line": "Mo 3d5/2", "atom": "Mo4", "which_is": "surface Mo bonded to 10 Mo, and to S of the species", "atoms_like_it_with_itself": 2, "bond_lengths_ang": {"Mo": "2.68 to 3.16", "species S": [2.43]}, "height_over_the_clean_face's_outermost_heavy_atom_ang": 0.1, "binding_energy_eV": {"r²SCAN": 227.72, "RPBE": 227.71, "PBEsol": 227.7}, "shifts": [{"from": "the substrate's own line", "eV": {"r²SCAN": -0.17, "RPBE": -0.19, "PBEsol": -0.19}, "initial-state_part_in_r²SCAN_eV": -0.07, "final-state_part_in_r²SCAN_eV": -0.1}], "in_r²SCAN": {"bader_charge_without_and_with_the_hole_e": [0.12, -0.32], "correction_for_the_hole's_images_already_included_eV": 0.0}}], "agreement_of_the_functionals": {"shifts_whose_sign_they_agree_on": 4, "shifts_whose_sign_they_disagree_on": 0, "their_mean_span": "0.14 eV, or 17% of the shifts' mean size"}, "clean_face's_top_atoms'_binding_energies_in_r²SCAN_eV": ["Mo bonded to 10 Mo, 0.0 Å deep: 227.71", "Mo bonded to 14 Mo, 2.1 Å deep: 228.03"], "structure": {"about": "In Å, with z along the outward normal. The atoms with lines are numbered, and the rest of the species and the slab's nearest atoms follow.", "cell_ang": [[10.891, 0.0, 0.0], [-3.63, 10.268, 0.0], [0.0, 0.0, 22.0]], "atoms": ["S1 0.00 0.00 0.00", "C2 -1.26 -0.39 1.28", "C3 -1.78 0.85 1.96", "Mo4 -0.47 1.32 -1.98", "H -2.53 0.59 2.70", "H -0.98 1.40 2.46", "H -2.24 1.53 1.23", "H -0.79 -1.10 1.96", "H -2.05 -0.92 0.72", "H 0.97 0.35 0.89", "Mo 0.54 -1.30 -1.98", "Mo -1.32 3.86 -2.05", "Mo -1.31 0.01 -4.17", "Mo -3.16 1.30 -2.05", "Mo 0.49 2.60 -4.20", "Mo 2.33 1.30 -2.08", "Mo -2.26 -1.28 -2.08", "Mo -2.23 2.58 -4.19", "Mo 1.39 0.02 -4.17", "Mo 1.39 3.87 -2.05"]}, "run_times": ["the ground state of a slab in VASP, in PBEsol and then RPBE and then r²SCAN (73 atoms): 2,419 s on 16 vCPUs (AMD EPYC).", "a core hole of a slab in VASP, in PBEsol and then RPBE and then r²SCAN, 4 runs (73 atoms): 2,422 to 3,901 s each on 16 vCPUs (AMD EPYC)."]}